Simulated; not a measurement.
{"formula": "La4Sb2PS", "space_group": "P2/m", "property": "plasma frequency and Fermi velocity", "method": {"name": "r²SCAN+rVV10", "program": "The DFT code and BoltzTraP2 26.3.1", "known_error": "In our tests on 28 metals, its plasma frequencies missed the measured ones by 13% in the median and were mostly too high, most of all in the magnets Fe and FeSn, at 1.7 and 2.6 times the measured."}, "notes": ["BoltzTraP2 interpolated the bands from 666 irreducible k-points. The sums over the Fermi surface are at 300 K, without spin–orbit coupling. The plasma frequency is Drude's, unscreened. All electrons are taken to have one mean free path λ, which isn't calculated. Correlations that make electrons heavier are left out."], "structure": {"cell": {"a": 7.634, "b": 4.413, "c": 7.663, "beta": 109.33}, "sites": [["La", "2m", 0.241, 0, 0.7304], ["La", "2n", 0.2529, 0.5, 0.2679], ["Sb", "1a", 0, 0, 0], ["Sb", "1e", 0.5, 0.5, 0], ["P", "1f", 0, 0.5, 0.5], ["S", "1g", 0.5, 0, 0.5]], "relaxed_in": "r²SCAN+rVV10", "starting_structure": "a calculated one from the Alexandria database"}, "values": {"plasma_frequency_eV": 3.13, "rms_fermi_velocity_1e5_m_per_s": 6.28, "resistivity_times_mean_free_path_1e-16_ohm_m2": 31.6, "lowest_plasma_frequency_eV": 3.08, "highest_plasma_frequency_eV": 3.18, "resistivity_times_mean_free_path_along_best_axis_1e-16_ohm_m2": 30.6, "resistivity_times_mean_free_path_along_worst_axis_1e-16_ohm_m2": 33.0}, "ground_state": {"method": "r²SCAN+rVV10", "program": "dft", "energy_above_hull_meV_per_atom": 44, "magnetic_order": "none"}, "notes_on_the_results": {"notes": ["The plasma frequency is 3.18 eV along b, 3.14 along a and 3.08 normal to the ab plane, with a root mean square of 3.13. On their own k-mesh, these sums have 0.29 states per eV and atom at the Fermi level.", "The resistivity times λ is 30.6 × 10⁻¹⁶ Ω m² along b, 31.3 normal to the bc plane and 33.0 along c, with a harmonic mean of 31.6."]}, "run_times": {"this_property": ["r²SCAN+rVV10 single point with band energies, 5 runs (8 atoms, 200 k-points): from 9 s (bands at 100 k-points) to 23 s (bands at 666 k-points) on 16 vCPUs (AMD EPYC), summing to 88 s.", "BoltzTraP2, band interpolation and Boltzmann transport, 3 runs (8 atoms, 2 bands): from 2 s (100 irreducible k-points) to 3 s (666 irreducible k-points) on 4 vCPUs (Intel Xeon), summing to 7 s.", "Together these used 24 vCPU-minutes."]}}